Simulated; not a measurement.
{"formula": "SrTa2O6", "space_group": "Pnma", "property": "an insulator's quasiparticle gap, as photoemission measures it", "method": {"name": "G₀W₀, starting from the crystal as relaxed in r²SCAN", "program": "dft", "settings": {"start": "r²SCAN"}, "as_run": ["G₀W₀ from r²SCAN, by the DFT code, on the structure that r²SCAN relaxed in the DFT code, with the screening's full dependence on frequency and without spin–orbit coupling or phonons."], "by_quantity": ["band gap, least direct gap: G₀W₀ from r²SCAN"], "in_general": "One step of many-body perturbation theory corrects a starting functional's band edges for screened exchange and correlation. Excitons, phonons and spin–orbit coupling, which usually lower absorption edges, are left out. Started from r²SCAN it averaged 0.1 eV above 24 simple solids' measured gaps, and started from HSE06 0.3, scattering by 0.2. From r²SCAN, shallow filled d levels left gaps too narrow, by 1.4 eV in CuCl and 0.5 in ZnO, probably partly because our basis is incomplete. The DFT code calculates the quasiparticle levels. Our own scripts extrapolate them in plane waves and k-points, interpolate the corrections onto the crystal's denser bands, and for heavy atoms may estimate spin–orbit coupling from its effect in r²SCAN."}, "notes": ["G₀W₀ from r²SCAN, by the DFT code, on the structure that r²SCAN relaxed in the DFT code, with the screening's full dependence on frequency and without spin–orbit coupling or phonons."], "structure": {"cell": {"a": 11.044, "b": 7.638, "c": 5.625}, "sites": [["Sr", "4c", 0.0394, 0.25, 0.0378], ["Ta", "8d", 0.1426, 0.5043, 0.5354], ["O", "4c", 0.1461, 0.25, 0.4695], ["O", "4c", 0.3702, 0.25, 0.1384], ["O", "8d", 0.0242, 0.5337, 0.2819], ["O", "8d", 0.2134, 0.0489, 0.859]], "relaxed_in": "r²SCAN", "starting_structure": "a measured one from the Crystallography Open Database"}, "values": {"band_gap_by_G₀W₀_from_r²SCAN_in_eV": 5.3, "least_direct_gap_by_G₀W₀_from_r²SCAN_in_eV": 5.3, "excess_of_the_least_direct_gap_over_the_band_gap_by_G₀W₀_from_r²SCAN_in_eV": 0}, "notes_on_the_results": {"notes": ["Band gap by G₀W₀: 5.30 eV, direct, at Γ. Other k-points, in another valley or along a flat band, lie so near an edge in energy that whether the gap is direct is too close to tell. Taken at face value, the valence band is 0.02 eV lower at a point near k = (0.33, 0.17, 0.08) than at Γ. Here k is in the reciprocal axes of the conventional cell.", "In r²SCAN, G₀W₀'s two edge states lie 3.83 eV apart. With bare exact exchange in place of r²SCAN's exchange and correlation they would lie 14.0 eV apart, so screening takes back 8.7 eV. The quasiparticles' weights Z are 0.76 at the top and 0.81 at the bottom.", "Convergence: 16 k-points, with the screening and the empty bands cut off at 100 eV, give an unconverged 4.97 eV. Extrapolating the mesh, from 8 and 16 points, changes that by 0.00 eV. Extrapolating the basis, by runs with harder PAW files and cutoffs of up to 260 eV on a coarser mesh, and by a remainder that is fitted to higher cutoffs in small cells, changes it by +0.33 eV. The numerical error is about ±0.08 eV, mostly from the basis.", "Spin–orbit coupling narrows r²SCAN's gap by 0.03 eV, and with its effect on each edge G₀W₀ would give about 5.27 eV."], "on_the_method": {"caveats": ["The numerical error is about ±0.08 eV, mostly from the basis."], "uncertainty_of_the_calculation": {"band gap": "0.08 eV"}}}, "run_times": {"this_calculation": ["G₀W₀@r²SCAN quasiparticle energies with their ground state, 3 runs (36 atoms): from 47 s (8 k-points, 1,221 bands, 100 eV screening cutoff) to 7.0 min (16 k-points, 1,221 bands, 100 eV screening cutoff) on 16 vCPUs, summing to 12 min.", "G₀W₀@r²SCAN quasiparticle energies with their ground state, 2 runs (36 atoms, 2 k-points): 45 s (1,221 bands, 100 eV screening cutoff) and 84 s (1,359 bands, 105 eV screening cutoff) on 4 vCPUs (AMD EPYC).", "G₀W₀@r²SCAN quasiparticle energies with their ground state (36 atoms, 2 k-points, 4,717 bands, 260 eV screening cutoff): 3.9 min on 60 vCPUs (AMD EPYC).", "r²SCAN single point with band energies (36 atoms, 24 k-points, bands at 2 k-points): 19 s on 4 vCPUs (AMD EPYC).", "r²SCAN+SOC single point with band energies (36 atoms, 24 k-points, with a search for the band edges over many further k-points): 36 s on 16 vCPUs (AMD EPYC).", "Together these used 7.4 vCPU-hours."]}}